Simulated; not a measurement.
{"formula": "Li8TaNb7O24", "space_group": "R3", "property": "point defect", "of": {"defect": "Mg on Li's site", "site": ["Li", "9b", 0.1666, 0.8326, 0.3323]}, "method": {"name": "HSE06 supercell at one k-point, with the atoms relaxed from where r²SCAN left them after a search in PBEsol, and corrected for its size, with r²SCAN's changes of energy in a larger supercell of 160 atoms", "program": "VASP 6.6.1, with our DFT code for the band gap and the permittivities, and pydefect 0.10.1 for the correction", "known_error": "Twenty donors' levels were 0.13 eV from measured ones on average, but the eight deeper than 0.1 eV were 0.3 off and the worst 1.2; those tests had no larger supercell and no relaxation in the hybrid."}, "notes": ["But for a few atoms, the crystal's cell is nearly 4 copies of a smaller one. The smaller cell's bands and phonon branches are folded into this one's zone, so a gap may be direct, or a state or mode lie at Γ, only by that folding.", "Only the nearest neighbours are listed, so longer bonds may be left out. An element's sites are numbered in the order in which the structure lists them.", "In such a compound of Nb and Ta, HSE06's gap may be too wide as well as too narrow, and the levels' depths err with it.", "The remaining notes are on the crystal's structure and ground state.", "In a wide-gap oxide of Ti, V, Nb, Ta, Mo or W, the gap in r²SCAN is typically 0 to 15% below the measured edge of absorption, by our tests."], "caution": "Some of these results are doubtful; see the notes after them.", "structure": {"cell": {"a": 10.274, "c": 13.874}, "sites": [["Li", "3a", 0, 0, 0], ["Li", "3a", 0, 0, 0.4978], ["Li", "9b", 0.0001, 0.4999, 0.4984], ["Li", "9b", 0.1666, 0.8326, 0.3323], ["Ta", "3a", 0, 0, 0.7836], ["Nb", "3a", 0, 0, 0.2802], ["Nb", "9b", 0.0021, 0.5017, 0.281], ["Nb", "9b", 0.1666, 0.8334, 0.1135], ["O", "9b", 0.0222, 0.1717, 0.2171], ["O", "9b", 0.022, 0.3508, 0.7168], ["O", "9b", 0.0225, 0.6721, 0.2174], ["O", "9b", 0.0237, 0.8515, 0.7173], ["O", "9b", 0.1494, 0.4777, 0.217], ["O", "9b", 0.1497, 0.6719, 0.7173], ["O", "9b", 0.1616, 0.0185, 0.8834], ["O", "9b", 0.1615, 0.1445, 0.3839]], "relaxed_in": "r²SCAN", "starting_structure": "an ordered model of a disordered alloy, made by putting other elements into a structure from the Materials Project or the Crystallography Open Database and relaxing it with the learned potential PET-OMat"}, "values": {"host_band_gap_eV": 5.13, "stable_charges": [1, 0], "further_charges_may_be_stable": true, "transition_levels": [{"charges": "+1/0", "above_valence_band_eV": 4.52, "below_conduction_band_eV": 0.61}], "capture_of_a_carrier": {"charge_before": 0, "captures": "hole", "zero_phonon_line_eV": 4.52, "relaxation_energy_eV": 0.65, "mean_phonon_energy_meV": 87, "huang_rhys_factor": 7.5, "classical_barrier_to_nonradiative_capture_eV": 5.69, "emission_peak_if_radiative_eV": 3.86, "emission_width_at_300_K_eV": 0.58}}, "ground_state": {"method": "r²SCAN", "program": "our DFT code", "energy_above_hull_meV_per_atom": 0, "magnetic_order": "none"}, "notes_on_the_results": {"notes": ["Charges from +1 to −1 were calculated, in a supercell of 80 atoms whose images lie 10.3 Å apart. There, at one mean-value k-point, away from Γ, VASP relaxed 38 defect structures with PBEsol, and then, with r²SCAN, the best at each charge that the defect held. A relaxation stops, often at its first step in the second functional, once it is predicted to gain under 4 meV more in the first or 8 meV in the second, and that gain is counted. One that runs out of steps may have up to 50 meV left. The size correction (after Kumagai and Oba) uses a static permittivity of 25 to 40 by axis. Each of three sites of Li had its own search through the charges. The numbers here are for the site Li4, on which the defect costs least in r²SCAN, to within 0.05 eV, at a charge of 0. Of the four sites that Li has, only three were calculated.", "VASP then relaxed the perfect cell and two of the defect's structures in HSE06, on the same lattice. The perfect cell's atoms moved by up to 0.03 Å, which gained 0.15 eV, and the defect's structures were given the same moves beforehand. The valence-band top is the perfect cell's highest level, moved by r²SCAN's step from its k-point to the true top. The gap of 5.13 eV is HSE06's by our DFT code on r²SCAN's structure, plus the 0.09 eV by which relaxing widened it at the cell's k-point. These values leave out spin–orbit coupling, which narrows the ground state's gap by 0.05 eV.", "With r²SCAN, VASP also relaxed the states that are stable or nearly so in a larger supercell, of 160 atoms whose images lie 12.7 Å apart, and corrected them likewise. That changed their energies by 0.00 eV at +1 and +0.08 eV at 0. HSE06 wasn't run in that cell, and its energies at those charges are given the same changes.", "As the Fermi level rises through the gap, the defect's charge goes from +1 to 0. (+1/0) lies 4.52 eV above the valence-band top and 0.61 eV below the conduction-band bottom. No negative state was found to be stable in the gap (but no starting structure put a second electron into the first one's distortion).", "Counting from the valence-band top, the study from r²SCAN's energies, in HSE06's gap of 5.04 eV on r²SCAN's structure, has (+1/0) at 4.51 eV. That study's energy at a charge of 0 isn't plain r²SCAN's, whose self-interaction tends to spread a carrier. The trapped electron's energy is taken from its orbital, as calculated in the same structure without that carrier. Not all of that study's levels are settled.", "At a charge of +1, it has 6 O at 2.03 to 2.15 Å, where Li had 6 O at 2.06 to 2.26 Å. At a charge of 0, with one unpaired electron and 58% of the atoms' spin on one Nb, it has 6 O at 2.02 to 2.16 Å, where Li had 6 O at 2.06 to 2.26 Å.", "The defect's own relaxation in HSE06 gained 0.01 eV at +1 and 0.02 eV at 0. With self-interaction taken out, the study in r²SCAN traps an electron 0.53 eV from the conduction-band bottom, at a charge of 0. Methods can differ by half an eV or more on such a carrier, even on one structure.", "At a charge of 0 the defect can capture a hole from the valence-band top, which frees 4.52 eV. The atoms then move, by 1.6 amu^½ Å in mass-weighted distance, and give 0.65 eV to phonons, so the emission peaks at 3.86 eV. Of that relaxation, 0.20 eV is the correction for the cell's size, mostly for the ions' polarisation beyond it. The motion and its forces are only those within the cell. By the forces that set off that motion, the phonons' mean energy is 87 meV, and so the Huang–Rhys factor is 7.5. That makes the band 0.56 eV wide at half its height in the cold, and 0.58 eV at 300 K. The two states' parabolas cross 5.7 eV up, which is the classical barrier to capture without light. Any error in HSE06's gap passes into these energies. Stiff modes rule the phonons' mean energy, so the Huang–Rhys factor is a lower bound. In our one test, HSE06 put the emission of C in GaN 0.6 eV too low.", "At a charge of −1 the extra electrons spread widely from each of the search's usual starting structures that settled in PBEsol, whose conduction band lies too low. So four distorted starting structures were relaxed again at a k-point where that band lies 0.21 eV higher. None gave a settled structure with those electrons localised in the gap. A DX centre isn't ruled out.", "The levels on the other sites are only for information, and are from r²SCAN's energies in the first supercell, counted from HSE06's valence-band top. On Li2 it costs 0.01 eV more in mid-gap, and has (+1/0) at 4.54 eV. On Li1 it costs 0.03 eV more in mid-gap, and has (+1/0) at 4.55 eV."]}, "run_times": {"this_property": ["Our DFT code, HSE06 single point with band energies (40 atoms, 3×3×3 k-mesh, bands at 6 k-points): 4.4 min on 16 vCPUs (AMD EPYC).", "Our DFT code, r²SCAN single point with band energies (40 atoms, 54 k-points, bands at 4 k-points): 17 s on 16 vCPUs (AMD EPYC).", "Our DFT code, r²SCAN DFPT Γ-point phonons, permittivity and Born charges with their ground state (40 atoms, 3×3×3 k-mesh, further k-points of its own for the field's response): 2.0 min on 16 vCPUs (AMD EPYC).", "pydefect, finite-size charge corrections, 62 runs: 1 to 3 s each on 4 vCPUs (AMD EPYC), summing to 2.3 min.", "Its runs, timed or not, include those on the perfect crystal, and the semilocal search for the defect's structures."]}}